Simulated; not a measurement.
{"formula": "Zn2Mo3O8", "space_group": "P6_3mc", "property": "second-order optical susceptibility", "method": {"name": "r²SCAN perturbation theory to third order, for the electrons at low frequency with the ions held, on the structure from r²SCAN+U (U = 2.7 eV on Mo)", "program": "The DFT code, with our own scripts for the figures over directions", "known_error": "In our tests on 17 crystals with gaps over 1.5 eV in r²SCAN, a main entry was typically 15% from the one measured with infrared light and at worst 3 times it, in NaNO₂, and small entries were far rougher."}, "notes": ["The response has local fields but no excitons, and keeps r²SCAN's own gap, which is about 1.9 eV on its k-mesh, though a mesh can miss the band edges.", "d is half of χ⁽²⁾, in Voigt's notation with x along a and z along c. Symmetry, and Kleinman's at low frequency, gives the entries that aren't listed, and all change sign in the inverted crystal.", "A powder's d is Kurtz and Perry's root mean square over orientations, which ignores phase matching. The largest d is a size, without its sign.", "r²SCAN can make the gap of an oxide of Zn far too narrow and the electrons' response too large, as in our tests it made ZnO's d₃₃ three times what Zu et al. (arXiv:2304.14532) measured.", "The remaining notes are on the crystal's structure and ground state.", "In our tests on oxides, the gap in r²SCAN with a U missed measured ones by 0.5 eV on average, and was about as often too wide as too narrow.", "A U works against bonds between atoms of Mo or W, and favours moments in their place: in our tests with r²SCAN, it removed the pairs of MoO₂'s measured structure, and took the real La₂Mo₂O₇ from 9 to 67 meV per atom above the hull. This crystal has such bonds, so its energy above the hull is probably too high."], "values": {"powder_d_pm_per_V": 10.8, "largest_d_with_pump_and_harmonic_polarised_alike_pm_per_V": 12.6, "light_polarised_for_that_d": "at θ = 57° from z, at any φ", "d_pm_per_V": {"d31": -11.3, "d33": 2.44}, "refractive_indices_for_light_polarised": {"across c": 2.659, "along c": 2.124}, "miller_ratio_pm_per_V": 0.076}, "structure": {"cell": {"a": 5.773, "c": 9.91}, "sites": [["Zn", "2b", "1/3", "2/3", 0], ["Zn", "2b", "1/3", "2/3", 0.4318], ["Mo", "6c", 0.1454, 0.8546, 0.6982], ["O", "2a", 0, 0, 0.0554], ["O", "2b", "1/3", "2/3", 0.8039], ["O", "6c", 0.1669, 0.8331, 0.3146], ["O", "6c", 0.4882, 0.5118, 0.5831]], "relaxed_in": "r²SCAN+U (U = 2.7 eV on Mo)", "starting_structure": "a measured one from the Crystallography Open Database"}, "ground_state": {"method": "r²SCAN+U", "program": "dft", "energy_above_hull_meV_per_atom": 94, "magnetic_order": "none"}, "notes_on_the_results": {"notes": ["Miller's ratio is the powder's d over the cube of the mean linear susceptibility. The run bounds its own numerical error at 0.10 pm/V in an entry of d.", "The third order and the refractive indices are calculated without the U, so their gap is usually narrower than the ground state's, and the electrons' response may be too large. With the U the electrons' mean linear susceptibility is 5.17, against 5.22 without it, which by Miller's rule would multiply χ⁽²⁾ by about 0.97. The tests that give the known error had no crystal that needs a U."]}, "run_times": {"this_property": ["r²SCAN DFPT Raman tensors and χ⁽²⁾ with their ground state (26 atoms, 48 k-points, 144-point k-mesh for the field's response in a reduced basis): 31 min on 16 vCPUs (Intel Xeon)."]}}